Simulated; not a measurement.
{"step": "SiH3Br* → SiH2Br* + H*", "face": "hexagonal MoSi₂(10-11)", "about": "Part of a network of reactions for the thermal atomic layer deposition of MoSi2 on itself. The slab was cut from the crystal at rev-vdW-DF2's lattice (a = 4.612, c = 6.600 Å), and is 6.8 Å thick, with its lowest 45% of atoms held and Si outermost. In rev-vdW-DF2 it had the lowest surface energy, by only 0.7%, of 24 endings of 6 low-index faces that aren't polar, each in its smallest cell, at chemical potentials midway between those of the film's equilibria with its two neighbouring solids. In rev-vdW-DF2's tests of this slab with Cl, CO and an adatom, a finer k-mesh than the energies' moved an energy of adsorption by up to 0.02 eV (1.5%), a wider cell (where the site was the same) by 0.02 eV (1.3%), and more held layers by 0.03 eV (2.0%), where the percentages are of those energies' mean size. The solid MoSi2 of a cycle's reactions is the usual form, against which this one's static energy is +0.028 eV an atom in rev-vdW-DF2. The film is taken to be this form of the crystal, though it may grow in another, or be amorphous.", "method": "Plane-wave PAW DFT in our DFT code. rev-vdW-DF2 made the structures and vibrations, from starts that learned potentials proposed, and r²SCAN+rVV10, optB88-vdW and RPBE are single points on those structures. optB88-vdW is close kin to rev-vdW-DF2, so their agreement shows little, and RPBE has no dispersion, so it binds large fragments too weakly. A star marks what is adsorbed. Each fragment is alone in its cell on a clean face, where a film that grows is crowded and rough. Energies are electronic, with no zero-point energy unless they say so. The slab is Mo18Si42, with its lowest 27 atoms held, in a cell of 1.07 nm² by 25 Å, with a dipole correction. Its k-mesh is 2×2 shifted for structures and 3×3 for energies, which are extrapolated from a Gaussian smearing of 0.2 eV. Each energy had a search for lower electronic states. rev-vdW-DF2's also tested for a magnet, and the other methods have spin only where it found one. Wavenumbers are with the slab held still, so by the reduced mass the stretch of a bond to one of its atoms is too low, by up to about half where that atom is much the lighter. Reactants and products are each at their lowest found, and apart, from runs that aren't among those timed here. For a metal complex that any cycle doses, a whole silane, H2, O2, O3 and N2O, that is only among the forms in which it lands from the gas. Free molecules and solids were relaxed in rev-vdW-DF2 too, in cells and meshes of their own, and each method has one cutoff for them and the slab. Atoms count as bonded within 1.22 times the sum of their covalent radii plus 0.1 Å, and hollows of different stacking aren't told apart.", "search": "The learned potential PET-MAD began 18 scans and 40 guesses with the bonds half made, and refined the lowest, which it also tried at 24 other places. Another learned potential climbed from 32 copies of the lowest tops. DFT tried 3 of the lowest paths, and a lower one may exist. Moves between sites and conformers are taken to be faster than the step. One calculator jumped between all these structures, which is the likely cause of any warning on its trajectory's energy.", "known_errors": ["Against 15 barriers of small molecules on Ru, Rh, Ir and NiAl, derived from measurements (three are those of functionals that match molecular beams, one of them RPBE), the mean absolute error was 0.41 eV (46% of the mean size) in rev-vdW-DF2, 0.50 (55%) in r²SCAN+rVV10, 0.35 (39%) in optB88-vdW and 0.16 (18%) in RPBE. On average rev-vdW-DF2 put the 7 from the gas 0.56 eV (77%) too low, the 5 splittings on the surface 0.29 eV (31%) too low and the 3 recombinations 0.28 eV (22%) too high. In rev-vdW-DF2, 29 differences between them of over 0.2 eV (0.87 on average) were 58% off, and 86% had the right sign. So rev-vdW-DF2 missed our pass mark (0.2 eV and 25%, with differences under 50% off and 85% right in sign). RPBE met it. Trends between faces are barely tested. No measured case had a halogen, a precursor or a large ligand, or was on Mo or a silicide.", "A random 162 steps were searched again on PET-MAD alone, about three times as hard and from another seed. In rev-vdW-DF2 its top was over 0.1 eV lower (about 14% of a typical barrier) in 24, and that much higher in 11. Only 10 of the lower ones were converged saddles that lead to the products, and those were at most 0.5 eV lower.", "As a test of the program alone, VASP made r²SCAN+rVV10 single points on the same structures for 1099 steps of smaller fragments without spin. Its barriers differed from our DFT code's by a mean 0.004 eV (0.6% of their mean size), and by at most 0.03."], "outcome": "The top is a saddle that was converged on DFT's forces, with a negative curvature along its mode. DFT relaxations from its two sides gave the structures before and after it. Those could stop at 0.05 eV/Å, so either may be a shelf and no true minimum. The saddle's mode hardly changes the reacting Si–H distance, so it's mainly another motion, such as a turn, a slide or an approach to the slab.", "top_above_the_reactants_eV": {"rev-vdW-DF2": 0.21, "r²SCAN+rVV10": 0.22, "optB88-vdW": 0.25, "RPBE": 0.34, "range": "0.13 eV, 51% of their mean size (0.04 eV without RPBE)"}, "top_above_the_free_molecule_eV": {"rev-vdW-DF2": -0.19, "r²SCAN+rVV10": -0.17, "optB88-vdW": -0.22, "RPBE": 0.5, "range": "0.72 eV, 267% of their mean size (0.05 eV without RPBE)", "signs": "differ, but only by RPBE's"}, "reaction_energy_eV": {"rev-vdW-DF2": -0.85, "r²SCAN+rVV10": -0.96, "optB88-vdW": -0.7, "RPBE": -0.52, "range": "0.44 eV, 58% of their mean size (0.26 eV without RPBE)", "signs": "agree"}, "rates": {"about": "By transition-state theory, at kT/h over the highest in free energy of the top and the two sides, with no tunnelling, diffusion or count of equivalent paths. Where two fragments meet, a constant is per site, and is to be multiplied by both coverages. The adsorbate's atoms vibrate harmonically on a rigid slab, with imaginary modes and those under 50 cm⁻¹ raised to that, which understates the entropy of what is loosely bound.", "°C": [200, 300, 400], "forward": {"rev-vdW-DF2_zero_point_change_to_the_top_eV": -0.02, "rev-vdW-DF2_prefactor_over_the_top_at_300_°C_per_s": "6.3e+11", "log10_rate_constant_per_s": {"rev-vdW-DF2": [9.8, 10.1, 10.4], "r²SCAN+rVV10": [9.7, 10.1, 10.3], "optB88-vdW": [9.4, 9.8, 10.1], "RPBE": [8.4, 9.0, 9.4], "range": [1.4, 1.1, 1.0], "range_without_RPBE": [0.4, 0.3, 0.3]}}, "backward": {"rev-vdW-DF2_zero_point_change_to_the_top_eV": 0.03, "rev-vdW-DF2_prefactor_over_the_top_at_300_°C_per_s": "8.1e+12", "log10_rate_constant_per_s": {"rev-vdW-DF2": [1.2, 3.3, 4.7], "r²SCAN+rVV10": [0.0, 2.2, 3.8], "optB88-vdW": [2.5, 4.4, 5.6], "RPBE": [3.4, 5.1, 6.3], "range": [3.4, 2.9, 2.5], "range_without_RPBE": [2.5, 2.2, 1.8]}}, "from_the_gas": {"about": "Of an ideal gas that is trapped at every collision, and then either leaves or takes this step, on 15 sites a nm².", "collisions_per_site_and_s_at_10_Pa": [7700.0, 7000.0, 6400.0], "log10_chance_per_collision": {"rev-vdW-DF2": [-1.8, -2.0, -2.1], "r²SCAN+rVV10": [-2.0, -2.1, -2.2], "optB88-vdW": [-1.5, -1.7, -1.8], "RPBE": [-9.1, -8.0, -7.2], "range": [7.6, 6.3, 5.4], "range_without_RPBE": [0.5, 0.4, 0.4]}}}, "in_rev-vdW-DF2": {"apart": {"SiH3Br*": "no bond to the slab", "H*": "H to 1 Mo and 1 Si", "SiH2Br*": "Si to 1 Mo and 1 Si"}, "along_the_path": {"before": {"eV_against_the_top_on_the_structures_mesh": -0.2, "parting_Si1–H2_Å": 1.49, "bonded": "no bond to the slab"}, "top": {"eV_against_the_top_on_the_structures_mesh": 0.0, "parting_Si1–H2_Å": 1.51, "bonded": "no bond to the slab"}, "after": {"eV_against_the_top_on_the_structures_mesh": -1.12, "parting_Si1–H2_Å": 2.13, "bonded": "Si to 1 Mo and 1 Si; H to 1 Mo and 1 Si; Br to 1 Si"}}, "at_the_top": {"bonds_to_the_slab_Å": "none, and the nearest contact is 2.32 Å", "own_bonds_Å": {"Si1–H2": 1.51, "Si1–H3": 1.49, "Si1–H4": 1.49, "Si1–Br5": 2.25}, "bader_charge_e": -0.03, "bader_charges_e": {"Si1": 2.55, "H2": -0.65, "H3": -0.64, "H4": -0.63, "Br5": -0.66}, "work_function_eV": {"clean": 5.07, "with_it": 4.84}, "largest_move_of_a_slab_atom_Å": 0.17, "wavenumbers_cm-1": "68i 21 32 68 94 200 385 578 636 797 842 893 1924 2164 2190", "structure_Å": "Si1 0.00 0.00 2.36; H2 -0.28 0.87 1.16; H3 -0.16 -1.44 2.05; H4 -0.84 0.43 3.51; Br5 2.16 0.39 2.83"}}, "notes": ["SiH3Br* is taken as it lands from the gas, with no full bond from its Si to the slab. A form with one may be much lower, and may be the one in which it lands on another face.", "Past the top further bonds part, to give SiH2* + Br* + H*, so the path doesn't end at the equation's products, and any backward rate follows only from detailed balance.", "In RPBE the reactant lies above the free molecule at this structure, so that method's rates here mean little."], "run_times": ["a search for a fragment's poses with the learned potential PET-MAD (65 atoms): 123 s on 16 vCPUs (Intel Xeon).", "a search for a step's saddles with the learned potential PET-MAD (65 atoms): 1,286 s on 16 vCPUs (Intel Xeon).", "rev-vdW-DF2 search for a saddle and its ends in our DFT code, with the learned potential PET-MAD choosing the steps, 2 runs (65 atoms): 323 to 392 s each on 16 vCPUs (AMD EPYC).", "rev-vdW-DF2 relaxation of a slab in our DFT code (60 atoms): 35 s on 16 vCPUs (Intel Xeon).", "rev-vdW-DF2 single point on a slab in our DFT code, with a search for lower electronic states, 3 runs (60 to 65 atoms): 21 to 195 s each on 16 vCPUs (AMD EPYC, Intel Xeon).", "r²SCAN+rVV10 single point on a slab in our DFT code, with a search for lower electronic states, 2 runs (60 to 65 atoms): 89 to 94 s each on 16 vCPUs (Intel Xeon).", "optB88-vdW single point on a slab in our DFT code, with a search for lower electronic states, 2 runs (60 to 65 atoms): 26 to 38 s each on 16 vCPUs (AMD EPYC, Intel Xeon).", "RPBE single point on a slab in our DFT code, with a search for lower electronic states, 2 runs (60 to 65 atoms): 33 to 35 s each on 16 vCPUs (AMD EPYC, Intel Xeon).", "searches for saddles and their ends with a learned potential, and not DFT (65 atoms): 34 s on one shared H100.", "rev-vdW-DF2 force constants of an adsorbate by finite differences in our DFT code (65 atoms): 543 s on 16 vCPUs (Intel Xeon)."]}